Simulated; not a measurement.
{"material": "amorphous Ca₂Y₂O₅ on 4H-SiC", "family": "amorphous insulators on GaN and silicon carbide", "design": {"channel": "4H-SiC", "host": "Y", "guest": "Ca", "share": 0.5, "nitrogen": 0}, "what": "one periodic stack of partly crystallised Ca₂Y₂O₅ and 4H-SiC(0001), with two interfaces", "formula": "Ca22Y22C120H24O67Si120", "method": "Quenched from the melt with the learned potential PET-MAD, and partly relaxed in r²SCAN with the channel's inner planes held. The barriers use this stack's line-up, HSE06 edges for the channel, and dielectric-dependent PBE0 edges for the vibrating glass. The channel is two mirrored halves, whose backs are capped with hydrogen and face each other across a gap.", "check_against_measurements": {"summary": "Barriers for holes were compared with 18 photoemission values from three groups, mostly of simple oxides on GaN. A change of insulator within one group's values was 0.63 eV off, against 1.03 eV for predicting no change, but among the metal oxides alone it was hardly better than predicting no change. Barriers for electrons failed the same check (1.6 eV off, no better than no change), and oxynitrides, the interface's own dipole and the other properties are unchecked.", "properties": {"barrier for holes": {"bar": "missed, with an error in a change of 0.63 eV, where 0.5 was allowed and predicting no change gives 1.03", "least_change_taken_as_resolved": "0.65 eV"}}, "failed": {"barrier for electrons": "an error in a change of 1.63 eV, against a bar of 0.50 and 1.60 for predicting no change"}}, "known_limit": "Against 12 measured cases on GaN and SiC, ten of this method's conduction edges were within about 0.8 eV, as often high as low. MgO's was about 3 eV too low, and that of an oxide of Al and Ti 1.5 eV too high. So a change in the barrier for electrons between insulators was no better than predicting none.", "caveats": ["By our own rule, a cell is partly crystallised if its cations' strongest Bragg peak is over half a perfect crystal's. Glassy ones have 0.15 to 0.4 of it, and some lie between.", "The hybrid's gaps of these glasses can miss those of real films by about 2 eV either way. Silica's is 9.9 eV against a measured 8.9 (Afanas'ev and Stesmans, 2000), and MgO's barriers on GaN are 2.3 eV for holes and 0.1 for electrons, against a measured 1.2 and 2.8 (Supardan and colleagues, 2019)."], "quench_ps": 13.8, "partly_crystallised": true, "strongest_bragg_peak_of_the_cations": 0.577, "barriers_ev": {"electrons": -0.546, "holes": 2.737}, "r2scan_gap_at_one_k_point_ev": 1.164, "largest_force_left_ev_angstrom": 0.139, "structure_from_learned_potential": {"lattice_angstrom": [[9.228, 5.328, 0.0], [-9.228, 5.328, 0.0], [0.0, 0.0, 47.233]], "sites_fractional": [["Si", 0.9914, 0.4978, 0.5809], ["Si", 0.1737, 0.8332, 0.5814], ["Si", 0.9996, 0.0022, 0.5801], ["Si", 0.1673, 0.3451, 0.5803], ["Si", 0.3365, 0.6718, 0.5807], ["Si", 0.3278, 0.1672, 0.5807], ["Si", 0.5041, 0.4994, 0.5818], ["Si", 0.6612, 0.8321, 0.58], ["Si", 0.5041, 0.011, 0.5826], ["Si", 0.6689, 0.3386, 0.5814], ["Si", 0.838, 0.6739, 0.5796], ["Si", 0.836, 0.1642, 0.5805], ["C", 0.1651, 0.6638, 0.5676], ["C", 0.3346, 0.0035, 0.5677], ["C", 0.1642, 0.1726, 0.5675], ["C", 0.3392, 0.5052, 0.5676], ["C", 0.4995, 0.8403, 0.5673], ["C", 0.4987, 0.3322, 0.5678], ["C", 0.6667, 0.6677, 0.5672], ["C", 0.8313, 0.9966, 0.5667], ["C", 0.6713, 0.1721, 0.5679], ["C", 0.8312, 0.5041, 0.5665], ["C", 0.0071, 0.8387, 0.5673], ["C", 0.998, 0.3348, 0.5668], ["Si", 0.1662, 0.666, 0.5274], ["Si", 0.3337, 0.0005, 0.5275], ["Si", 0.1661, 0.1678, 0.5272], ["Si", 0.3346, 0.5009, 0.5273], ["Si", 0.4997, 0.835, 0.5273], ["Si", 0.4998, 0.3331, 0.5274], ["Si", 0.6662, 0.6664, 0.5271], ["Si", 0.8328, 0.9992, 0.5269], ["Si", 0.6673, 0.1676, 0.5276], ["Si", 0.8328, 0.5004, 0.5269], ["Si", 0.0017, 0.8344, 0.5272], ["Si", 0.9995, 0.3336, 0.527], ["C", 0.1667, 0.5, 0.5137], ["C", 0.3333, 0.8333, 0.5137], ["C", 0.1667, 1.0, 0.5137], ["C", 0.3333, 0.3333, 0.5137], ["C", 0.5, 0.6667, 0.5137], ["C", 0.5, 0.1667, 0.5137], ["C", 0.6667, 0.5, 0.5137], ["C", 0.8333, 0.8333, 0.5137], ["C", 0.6667, 1.0, 0.5137], ["C", 0.8333, 0.3333, 0.5137], ["C", 0.0, 0.6667, 0.5137], ["C", 0.0, 0.1667, 0.5137], ["Si", 0.1667, 0.5, 0.4736], ["Si", 0.3333, 0.8333, 0.4736], ["Si", 0.1667, 1.0, 0.4736], ["Si", 0.3333, 0.3333, 0.4736], ["Si", 0.5, 0.6667, 0.4736], ["Si", 0.5, 0.1667, 0.4736], ["Si", 0.6667, 0.5, 0.4736], ["Si", 0.8333, 0.8333, 0.4736], ["Si", 0.6667, 1.0, 0.4736], ["Si", 0.8333, 0.3333, 0.4736], ["Si", 0.0, 0.6667, 0.4736], ["Si", 0.0, 0.1667, 0.4736], ["C", 0.1667, 0.6667, 0.4602], ["C", 0.3333, 0.0, 0.4602], ["C", 0.1667, 0.1667, 0.4602], ["C", 0.3333, 0.5, 0.4602], ["C", 0.5, 0.8333, 0.4602], ["C", 0.5, 0.3333, 0.4602], ["C", 0.6667, 0.6667, 0.4602], ["C", 0.8333, 0.0, 0.4602], ["C", 0.6667, 0.1667, 0.4602], ["C", 0.8333, 0.5, 0.4602], ["C", 0.0, 0.8333, 0.4602], ["C", 0.0, 0.3333, 0.4602], ["Si", 0.1667, 0.6667, 0.4203], ["Si", 0.3333, 0.0, 0.4203], ["Si", 0.1667, 0.1667, 0.4203], ["Si", 0.3333, 0.5, 0.4203], ["Si", 0.5, 0.8333, 0.4203], ["Si", 0.5, 0.3333, 0.4203], ["Si", 0.6667, 0.6667, 0.4203], ["Si", 0.8333, 0.0, 0.4203], ["Si", 0.6667, 0.1667, 0.4203], ["Si", 0.8333, 0.5, 0.4203], ["Si", 0.0, 0.8333, 0.4203], ["Si", 0.0, 0.3333, 0.4203], ["C", 1.0, 0.5, 0.4071], ["C", 0.1667, 0.8333, 0.4071], ["C", 0.0, 0.0, 0.4071], ["C", 0.1667, 0.3333, 0.4071], ["C", 0.3333, 0.6667, 0.4071], ["C", 0.3333, 0.1667, 0.4071], ["C", 0.5, 0.5, 0.4071], ["C", 0.6667, 0.8333, 0.4071], ["C", 0.5, 1.0, 0.4071], ["C", 0.6667, 0.3333, 0.4071], ["C", 0.8333, 0.6667, 0.4071], ["C", 0.8333, 0.1667, 0.4071], ["Si", 1.0, 0.5, 0.367], ["Si", 0.1667, 0.8333, 0.367], ["Si", 0.0, 0.0, 0.367], ["Si", 0.1667, 0.3333, 0.367], ["Si", 0.3333, 0.6667, 0.367], ["Si", 0.3333, 0.1667, 0.367], ["Si", 0.5, 0.5, 0.367], ["Si", 0.6667, 0.8333, 0.367], ["Si", 0.5, 1.0, 0.367], ["Si", 0.6667, 0.3333, 0.367], ["Si", 0.8333, 0.6667, 0.367], ["Si", 0.8333, 0.1667, 0.367], ["C", 0.1667, 0.6667, 0.3536], ["C", 0.3333, 0.0, 0.3536], ["C", 0.1667, 0.1667, 0.3536], ["C", 0.3333, 0.5, 0.3536], ["C", 0.5, 0.8333, 0.3536], ["C", 0.5, 0.3333, 0.3536], ["C", 0.6667, 0.6667, 0.3536], ["C", 0.8333, 0.0, 0.3536], ["C", 0.6667, 0.1667, 0.3536], ["C", 0.8333, 0.5, 0.3536], ["C", 0.0, 0.8333, 0.3536], ["C", 0.0, 0.3333, 0.3536], ["H", 0.1667, 0.6667, 0.331], ["H", 0.3333, 0.0, 0.331], ["H", 0.1667, 0.1667, 0.331], ["H", 0.3333, 0.5, 0.331], ["H", 0.5, 0.8333, 0.331], ["H", 0.5, 0.3333, 0.331], ["H", 0.6667, 0.6667, 0.331], ["H", 0.8333, 0.0, 0.331], ["H", 0.6667, 0.1667, 0.331], ["H", 0.8333, 0.5, 0.331], ["H", 0.0, 0.8333, 0.331], ["H", 0.0, 0.3333, 0.331], ["Si", 0.9977, 0.5067, 0.0008], ["Si", 0.1719, 0.8387, 0.9999], ["Si", 0.0033, 0.0019, 0.9993], ["Si", 0.1724, 0.3345, 0.0013], ["Si", 0.326, 0.6606, 0.9993], ["Si", 0.3362, 0.1712, 0.0006], ["Si", 0.5046, 0.5061, 0.0013], ["Si", 0.6688, 0.8369, 0.9994], ["Si", 0.5025, 0.0054, 0.9991], ["Si", 0.6667, 0.3432, 0.9998], ["Si", 0.8382, 0.6728, 0.0009], ["Si", 0.8407, 0.1724, 0.9989], ["C", 0.1667, 0.6696, 0.0135], ["C", 0.3374, 0.0044, 0.0132], ["C", 0.1676, 0.1669, 0.0138], ["C", 0.3357, 0.5023, 0.014], ["C", 0.4978, 0.8333, 0.0115], ["C", 0.5001, 0.3374, 0.0142], ["C", 0.671, 0.6727, 0.0136], ["C", 0.8357, 0.0038, 0.0125], ["C", 0.6713, 0.1723, 0.0117], ["C", 0.8337, 0.5049, 0.0142], ["C", 0.005, 0.8378, 0.0134], ["C", 0.0041, 0.3392, 0.0125], ["Si", 0.1667, 0.6673, 0.0534], ["Si", 0.3341, 0.0007, 0.0532], ["Si", 0.1667, 0.1663, 0.0535], ["Si", 0.3337, 0.5005, 0.0536], ["Si", 0.4993, 0.8332, 0.0525], ["Si", 0.4999, 0.3339, 0.0536], ["Si", 0.6675, 0.6678, 0.0535], ["Si", 0.8336, 0.0007, 0.0529], ["Si", 0.6675, 0.1675, 0.0526], ["Si", 0.8333, 0.5008, 0.0537], ["Si", 0.001, 0.8343, 0.0533], ["Si", 0.0003, 0.3341, 0.0531], ["C", 0.1667, 0.5, 0.0665], ["C", 0.3333, 0.8333, 0.0665], ["C", 0.1667, 1.0, 0.0665], ["C", 0.3333, 0.3333, 0.0665], ["C", 0.5, 0.6667, 0.0665], ["C", 0.5, 0.1667, 0.0665], ["C", 0.6667, 0.5, 0.0665], ["C", 0.8333, 0.8333, 0.0665], ["C", 0.6667, 1.0, 0.0665], ["C", 0.8333, 0.3333, 0.0665], ["C", 0.0, 0.6667, 0.0665], ["C", 0.0, 0.1667, 0.0665], ["Si", 0.1667, 0.5, 0.1066], ["Si", 0.3333, 0.8333, 0.1066], ["Si", 0.1667, 1.0, 0.1066], ["Si", 0.3333, 0.3333, 0.1066], ["Si", 0.5, 0.6667, 0.1066], ["Si", 0.5, 0.1667, 0.1066], ["Si", 0.6667, 0.5, 0.1066], ["Si", 0.8333, 0.8333, 0.1066], ["Si", 0.6667, 1.0, 0.1066], ["Si", 0.8333, 0.3333, 0.1066], ["Si", 0.0, 0.6667, 0.1066], ["Si", 0.0, 0.1667, 0.1066], ["C", 0.1667, 0.6667, 0.12], ["C", 0.3333, 0.0, 0.12], ["C", 0.1667, 0.1667, 0.12], ["C", 0.3333, 0.5, 0.12], ["C", 0.5, 0.8333, 0.12], ["C", 0.5, 0.3333, 0.12], ["C", 0.6667, 0.6667, 0.12], ["C", 0.8333, 0.0, 0.12], ["C", 0.6667, 0.1667, 0.12], ["C", 0.8333, 0.5, 0.12], ["C", 0.0, 0.8333, 0.12], ["C", 0.0, 0.3333, 0.12], ["Si", 0.1667, 0.6667, 0.1599], ["Si", 0.3333, 0.0, 0.1599], ["Si", 0.1667, 0.1667, 0.1599], ["Si", 0.3333, 0.5, 0.1599], ["Si", 0.5, 0.8333, 0.1599], ["Si", 0.5, 0.3333, 0.1599], ["Si", 0.6667, 0.6667, 0.1599], ["Si", 0.8333, 0.0, 0.1599], ["Si", 0.6667, 0.1667, 0.1599], ["Si", 0.8333, 0.5, 0.1599], ["Si", 0.0, 0.8333, 0.1599], ["Si", 0.0, 0.3333, 0.1599], ["C", 1.0, 0.5, 0.1731], ["C", 0.1667, 0.8333, 0.1731], ["C", 0.0, 0.0, 0.1731], ["C", 0.1667, 0.3333, 0.1731], ["C", 0.3333, 0.6667, 0.1731], ["C", 0.3333, 0.1667, 0.1731], ["C", 0.5, 0.5, 0.1731], ["C", 0.6667, 0.8333, 0.1731], ["C", 0.5, 1.0, 0.1731], ["C", 0.6667, 0.3333, 0.1731], ["C", 0.8333, 0.6667, 0.1731], ["C", 0.8333, 0.1667, 0.1731], ["Si", 1.0, 0.5, 0.2132], ["Si", 0.1667, 0.8333, 0.2132], ["Si", 0.0, 0.0, 0.2132], ["Si", 0.1667, 0.3333, 0.2132], ["Si", 0.3333, 0.6667, 0.2132], ["Si", 0.3333, 0.1667, 0.2132], ["Si", 0.5, 0.5, 0.2132], ["Si", 0.6667, 0.8333, 0.2132], ["Si", 0.5, 1.0, 0.2132], ["Si", 0.6667, 0.3333, 0.2132], ["Si", 0.8333, 0.6667, 0.2132], ["Si", 0.8333, 0.1667, 0.2132], ["C", 0.1667, 0.6667, 0.2266], ["C", 0.3333, 0.0, 0.2266], ["C", 0.1667, 0.1667, 0.2266], ["C", 0.3333, 0.5, 0.2266], ["C", 0.5, 0.8333, 0.2266], ["C", 0.5, 0.3333, 0.2266], ["C", 0.6667, 0.6667, 0.2266], ["C", 0.8333, 0.0, 0.2266], ["C", 0.6667, 0.1667, 0.2266], ["C", 0.8333, 0.5, 0.2266], ["C", 0.0, 0.8333, 0.2266], ["C", 0.0, 0.3333, 0.2266], ["H", 0.1667, 0.6667, 0.2492], ["H", 0.3333, 0.0, 0.2492], ["H", 0.1667, 0.1667, 0.2492], ["H", 0.3333, 0.5, 0.2492], ["H", 0.5, 0.8333, 0.2492], ["H", 0.5, 0.3333, 0.2492], ["H", 0.6667, 0.6667, 0.2492], ["H", 0.8333, 0.0, 0.2492], ["H", 0.6667, 0.1667, 0.2492], ["H", 0.8333, 0.5, 0.2492], ["H", 0.0, 0.8333, 0.2492], ["H", 0.0, 0.3333, 0.2492], ["Ca", 0.2342, 0.1039, 0.7023], ["O", 0.8514, 0.6898, 0.614], ["O", 0.4228, 0.5668, 0.7373], ["O", 0.9976, 0.0039, 0.6153], ["O", 0.0168, 0.051, 0.8572], ["Ca", 0.839, 0.6674, 0.819], ["Ca", 0.6106, 0.1574, 0.8726], ["O", 0.9905, 0.5169, 0.9656], ["O", 0.1175, 0.5954, 0.9068], ["O", 0.6949, 0.3908, 0.8519], ["O", 0.2288, 0.7904, 0.7845], ["O", 0.1367, 0.9157, 0.903], ["Y", 0.5966, 0.8367, 0.8745], ["O", 0.4683, 0.9325, 0.9001], ["O", 0.4664, 0.957, 0.7425], ["Y", 0.6851, 0.6732, 0.9362], ["Y", 0.3651, 0.0208, 0.7755], ["O", 0.7292, 0.0668, 0.6738], ["O", 0.4327, 0.24, 0.9036], ["O", 0.6948, 0.3546, 0.6763], ["O", 0.7695, 0.8786, 0.9084], ["O", 0.9413, 0.6628, 0.6737], ["Y", 0.104, 0.4449, 0.9405], ["Y", 0.893, 0.4721, 0.705], ["O", 0.3499, 0.3674, 0.8569], ["Ca", 0.3724, 0.8719, 0.6482], ["O", 0.9641, 0.4807, 0.6149], ["Y", 0.0163, 0.7109, 0.759], ["O", 0.2999, 0.6346, 0.9646], ["O", 0.264, 0.5172, 0.7913], ["O", 0.824, 0.6214, 0.7308], ["Ca", 0.3312, 0.0209, 0.9341], ["Y", 0.9218, 0.1649, 0.836], ["Ca", 0.4826, 0.2123, 0.6455], ["O", 0.9125, 0.5267, 0.7932], ["Ca", 0.5876, 0.1115, 0.7036], ["O", 0.5504, 0.7912, 0.7827], ["Y", 0.3496, 0.7169, 0.7536], ["O", 0.3722, 0.6984, 0.8527], ["O", 0.0118, 0.0187, 0.6737], ["Ca", 0.6876, 0.2147, 0.9411], ["O", 0.5099, 0.0331, 0.6169], ["Ca", 0.8125, 0.28, 0.6444], ["O", 0.6634, 0.6881, 0.8512], ["O", 0.0111, 0.3801, 0.6789], ["Ca", 0.241, 0.7966, 0.8764], ["O", 0.847, 0.6822, 0.9662], ["O", 0.3763, 0.042, 0.6785], ["Ca", 0.6841, 0.0358, 0.7685], ["Ca", 0.1423, 0.5456, 0.643], ["Ca", 0.6679, 0.3617, 0.8001], ["O", 0.3082, 0.1649, 0.6154], ["Ca", 0.9979, 0.3667, 0.7636], ["O", 0.0196, 0.6946, 0.8521], ["Y", 0.8031, 0.9634, 0.6445], ["O", 0.0313, 0.399, 0.8498], ["O", 0.5107, 0.5176, 0.9666], ["O", 0.6635, 0.3619, 0.9662], ["O", 0.0871, 0.9162, 0.7321], ["Ca", 0.2447, 0.4628, 0.7017], ["O", 0.1251, 0.2669, 0.7384], ["Ca", 0.6717, 0.6965, 0.756], ["Y", 0.8858, 0.809, 0.7026], ["Ca", 0.4748, 0.8156, 0.941], ["O", 0.1829, 0.3326, 0.9666], ["Y", 0.7397, 0.5432, 0.6472], ["O", 0.8438, 0.145, 0.6147], ["Y", 0.0114, 0.702, 0.9353], ["O", 0.1899, 0.8254, 0.616], ["O", 0.813, 0.2795, 0.9019], ["O", 0.1784, 0.841, 0.9651], ["Y", 0.1645, 0.2076, 0.641], ["O", 0.8232, 0.9361, 0.7343], ["O", 0.1039, 0.5779, 0.7365], ["O", 0.5177, 0.4965, 0.617], ["O", 0.7067, 0.0358, 0.8534], ["O", 0.3069, 0.3132, 0.6755], ["Y", 0.3646, 0.3497, 0.938], ["O", 0.86, 0.1831, 0.9632], ["Y", 0.0172, 0.035, 0.7638], ["O", 0.267, 0.1564, 0.7741], ["Y", 0.9284, 0.0734, 0.9318], ["O", 0.5027, 0.0101, 0.964], ["Ca", 0.0378, 0.8471, 0.6408], ["O", 0.707, 0.728, 0.6666], ["O", 0.338, 0.177, 0.966], ["Y", 0.2189, 0.161, 0.8784], ["Y", 0.3298, 0.383, 0.7661], ["O", 0.3452, 0.6778, 0.6154], ["O", 0.1692, 0.3694, 0.615], ["O", 0.1458, 0.2688, 0.9111], ["O", 0.4822, 0.5662, 0.909], ["Ca", 0.9165, 0.1574, 0.7055], ["Ca", 0.9196, 0.8236, 0.8763], ["O", 0.672, 0.3494, 0.6162], ["Y", 0.5674, 0.4719, 0.8741], ["O", 0.9192, 0.1507, 0.7907], ["Ca", 0.2422, 0.4824, 0.8748], ["O", 0.644, 0.8208, 0.6148], ["O", 0.3408, 0.6603, 0.6724], ["O", 0.8135, 0.6128, 0.9053], ["O", 0.8067, 0.2595, 0.7326], ["O", 0.6692, 0.8362, 0.9645], ["O", 0.5669, 0.1321, 0.7962], ["Ca", 0.1269, 0.6017, 0.8167], ["O", 0.5592, 0.5077, 0.7923], ["Y", 0.49, 0.6424, 0.6445], ["Y", 0.4762, 0.6346, 0.8152], ["Y", 0.9065, 0.4758, 0.8753], ["O", 0.0033, 0.0014, 0.9647], ["O", 0.9118, 0.8177, 0.7845]]}, "structure_after_r2scan": {"lattice_angstrom": [[9.228, 5.328, 0.0], [-9.228, 5.328, 0.0], [0.0, 0.0, 47.233]], "sites_fractional": [["Si", 0.9897, 0.4929, 0.5807], ["Si", 0.1718, 0.8295, 0.5808], ["Si", 0.9979, 0.9954, 0.5797], ["Si", 0.1664, 0.3386, 0.5801], ["Si", 0.3333, 0.666, 0.5802], ["Si", 0.3277, 0.163, 0.5802], ["Si", 0.5025, 0.4945, 0.581], ["Si", 0.6589, 0.8264, 0.5793], ["Si", 0.5023, 0.0043, 0.582], ["Si", 0.6664, 0.3319, 0.5806], ["Si", 0.8352, 0.6676, 0.5791], ["Si", 0.8358, 0.1589, 0.5801], ["C", 0.1631, 0.6599, 0.5675], ["C", 0.3339, 0.9995, 0.5674], ["C", 0.1631, 0.1671, 0.5674], ["C", 0.3372, 0.5003, 0.5675], ["C", 0.4973, 0.8347, 0.5671], ["C", 0.4976, 0.328, 0.5673], ["C", 0.6652, 0.6632, 0.5669], ["C", 0.83, 0.9916, 0.5665], ["C", 0.6703, 0.1665, 0.5679], ["C", 0.8295, 0.4987, 0.5664], ["C", 0.0046, 0.8328, 0.567], ["C", 0.9978, 0.3307, 0.5669], ["Si", 0.1657, 0.6652, 0.5273], ["Si", 0.3336, 0.9999, 0.5273], ["Si", 0.1658, 0.1668, 0.5271], ["Si", 0.3343, 0.5001, 0.5272], ["Si", 0.4993, 0.834, 0.5271], ["Si", 0.4996, 0.3324, 0.5272], ["Si", 0.666, 0.6657, 0.5269], ["Si", 0.8325, 0.9983, 0.5267], ["Si", 0.6673, 0.1666, 0.5275], ["Si", 0.8325, 0.4995, 0.5268], ["Si", 0.0013, 0.8334, 0.527], ["Si", 0.9995, 0.3329, 0.527], ["C", 0.1667, 0.5, 0.5137], ["C", 0.3333, 0.8333, 0.5137], ["C", 0.1667, 1.0, 0.5137], ["C", 0.3333, 0.3333, 0.5137], ["C", 0.5, 0.6667, 0.5137], ["C", 0.5, 0.1667, 0.5137], ["C", 0.6667, 0.5, 0.5137], ["C", 0.8333, 0.8333, 0.5137], ["C", 0.6667, 1.0, 0.5137], ["C", 0.8333, 0.3333, 0.5137], ["C", 0.0, 0.6667, 0.5137], ["C", 0.0, 0.1667, 0.5137], ["Si", 0.1667, 0.5, 0.4736], ["Si", 0.3333, 0.8333, 0.4736], ["Si", 0.1667, 1.0, 0.4736], ["Si", 0.3333, 0.3333, 0.4736], ["Si", 0.5, 0.6667, 0.4736], ["Si", 0.5, 0.1667, 0.4736], ["Si", 0.6667, 0.5, 0.4736], ["Si", 0.8333, 0.8333, 0.4736], ["Si", 0.6667, 1.0, 0.4736], ["Si", 0.8333, 0.3333, 0.4736], ["Si", 0.0, 0.6667, 0.4736], ["Si", 0.0, 0.1667, 0.4736], ["C", 0.1667, 0.6667, 0.4602], ["C", 0.3333, 0.0, 0.4602], ["C", 0.1667, 0.1667, 0.4602], ["C", 0.3333, 0.5, 0.4602], ["C", 0.5, 0.8333, 0.4602], ["C", 0.5, 0.3333, 0.4602], ["C", 0.6667, 0.6667, 0.4602], ["C", 0.8333, 0.0, 0.4602], ["C", 0.6667, 0.1667, 0.4602], ["C", 0.8333, 0.5, 0.4602], ["C", 0.0, 0.8333, 0.4602], ["C", 0.0, 0.3333, 0.4602], ["Si", 0.1667, 0.6667, 0.4203], ["Si", 0.3333, 0.0, 0.4203], ["Si", 0.1667, 0.1667, 0.4203], ["Si", 0.3333, 0.5, 0.4203], ["Si", 0.5, 0.8333, 0.4203], ["Si", 0.5, 0.3333, 0.4203], ["Si", 0.6667, 0.6667, 0.4203], ["Si", 0.8333, 0.0, 0.4203], ["Si", 0.6667, 0.1667, 0.4203], ["Si", 0.8333, 0.5, 0.4203], ["Si", 0.0, 0.8333, 0.4203], ["Si", 0.0, 0.3333, 0.4203], ["C", 1.0, 0.5, 0.4071], ["C", 0.1667, 0.8333, 0.4071], ["C", 0.0, 0.0, 0.4071], ["C", 0.1667, 0.3333, 0.4071], ["C", 0.3333, 0.6667, 0.4071], ["C", 0.3333, 0.1667, 0.4071], ["C", 0.5, 0.5, 0.4071], ["C", 0.6667, 0.8333, 0.4071], ["C", 0.5, 1.0, 0.4071], ["C", 0.6667, 0.3333, 0.4071], ["C", 0.8333, 0.6667, 0.4071], ["C", 0.8333, 0.1667, 0.4071], ["Si", 1.0, 0.5, 0.367], ["Si", 0.1667, 0.8333, 0.367], ["Si", 0.0, 0.0, 0.367], ["Si", 0.1667, 0.3333, 0.367], ["Si", 0.3333, 0.6667, 0.367], ["Si", 0.3333, 0.1667, 0.367], ["Si", 0.5, 0.5, 0.367], ["Si", 0.6667, 0.8333, 0.367], ["Si", 0.5, 1.0, 0.367], ["Si", 0.6667, 0.3333, 0.367], ["Si", 0.8333, 0.6667, 0.367], ["Si", 0.8333, 0.1667, 0.367], ["C", 0.1667, 0.6667, 0.3536], ["C", 0.3333, 0.0, 0.3536], ["C", 0.1667, 0.1667, 0.3536], ["C", 0.3333, 0.5, 0.3536], ["C", 0.5, 0.8333, 0.3536], ["C", 0.5, 0.3333, 0.3536], ["C", 0.6667, 0.6667, 0.3536], ["C", 0.8333, 0.0, 0.3536], ["C", 0.6667, 0.1667, 0.3536], ["C", 0.8333, 0.5, 0.3536], ["C", 0.0, 0.8333, 0.3536], ["C", 0.0, 0.3333, 0.3536], ["H", 0.1667, 0.6667, 0.331], ["H", 0.3333, 0.0, 0.331], ["H", 0.1667, 0.1667, 0.331], ["H", 0.3333, 0.5, 0.331], ["H", 0.5, 0.8333, 0.331], ["H", 0.5, 0.3333, 0.331], ["H", 0.6667, 0.6667, 0.331], ["H", 0.8333, 0.0, 0.331], ["H", 0.6667, 0.1667, 0.331], ["H", 0.8333, 0.5, 0.331], ["H", 0.0, 0.8333, 0.331], ["H", 0.0, 0.3333, 0.331], ["Si", 0.9983, 0.5026, 0.0006], ["Si", 0.168, 0.8343, 0.0001], ["Si", 0.0041, 0.0014, 0.9996], ["Si", 0.1678, 0.3344, 0.0007], ["Si", 0.326, 0.6607, 0.999], ["Si", 0.3347, 0.1696, 0.0006], ["Si", 0.4996, 0.5024, 0.0012], ["Si", 0.6697, 0.8349, 0.9992], ["Si", 0.4991, 0.0011, 0.9989], ["Si", 0.6664, 0.3444, 0.9997], ["Si", 0.8382, 0.6708, 0.0007], ["Si", 0.8355, 0.1698, 0.9994], ["C", 0.1653, 0.6673, 0.0135], ["C", 0.3347, 0.0017, 0.0129], ["C", 0.1673, 0.1679, 0.0135], ["C", 0.3327, 0.5004, 0.0139], ["C", 0.4994, 0.8327, 0.0113], ["C", 0.499, 0.336, 0.0141], ["C", 0.6692, 0.6695, 0.013], ["C", 0.835, 0.0024, 0.0123], ["C", 0.6673, 0.1707, 0.0114], ["C", 0.8345, 0.5037, 0.014], ["C", 0.0029, 0.8363, 0.0136], ["C", 0.0003, 0.3354, 0.0128], ["Si", 0.1663, 0.6667, 0.0533], ["Si", 0.3335, 0.0001, 0.0531], ["Si", 0.1667, 0.1667, 0.0533], ["Si", 0.333, 0.4999, 0.0535], ["Si", 0.4997, 0.8329, 0.0525], ["Si", 0.4996, 0.3336, 0.0536], ["Si", 0.6672, 0.6672, 0.0532], ["Si", 0.8335, 0.0003, 0.0529], ["Si", 0.6667, 0.1673, 0.0526], ["Si", 0.8336, 0.5007, 0.0535], ["Si", 0.0006, 0.8338, 0.0534], ["Si", 0.9999, 0.3336, 0.0532], ["C", 0.1667, 0.5, 0.0665], ["C", 0.3333, 0.8333, 0.0665], ["C", 0.1667, 1.0, 0.0665], ["C", 0.3333, 0.3333, 0.0665], ["C", 0.5, 0.6667, 0.0665], ["C", 0.5, 0.1667, 0.0665], ["C", 0.6667, 0.5, 0.0665], ["C", 0.8333, 0.8333, 0.0665], ["C", 0.6667, 1.0, 0.0665], ["C", 0.8333, 0.3333, 0.0665], ["C", 0.0, 0.6667, 0.0665], ["C", 0.0, 0.1667, 0.0665], ["Si", 0.1667, 0.5, 0.1066], ["Si", 0.3333, 0.8333, 0.1066], ["Si", 0.1667, 1.0, 0.1066], ["Si", 0.3333, 0.3333, 0.1066], ["Si", 0.5, 0.6667, 0.1066], ["Si", 0.5, 0.1667, 0.1066], ["Si", 0.6667, 0.5, 0.1066], ["Si", 0.8333, 0.8333, 0.1066], ["Si", 0.6667, 1.0, 0.1066], ["Si", 0.8333, 0.3333, 0.1066], ["Si", 0.0, 0.6667, 0.1066], ["Si", 0.0, 0.1667, 0.1066], ["C", 0.1667, 0.6667, 0.12], ["C", 0.3333, 0.0, 0.12], ["C", 0.1667, 0.1667, 0.12], ["C", 0.3333, 0.5, 0.12], ["C", 0.5, 0.8333, 0.12], ["C", 0.5, 0.3333, 0.12], ["C", 0.6667, 0.6667, 0.12], ["C", 0.8333, 0.0, 0.12], ["C", 0.6667, 0.1667, 0.12], ["C", 0.8333, 0.5, 0.12], ["C", 0.0, 0.8333, 0.12], ["C", 0.0, 0.3333, 0.12], ["Si", 0.1667, 0.6667, 0.1599], ["Si", 0.3333, 0.0, 0.1599], ["Si", 0.1667, 0.1667, 0.1599], ["Si", 0.3333, 0.5, 0.1599], ["Si", 0.5, 0.8333, 0.1599], ["Si", 0.5, 0.3333, 0.1599], ["Si", 0.6667, 0.6667, 0.1599], ["Si", 0.8333, 0.0, 0.1599], ["Si", 0.6667, 0.1667, 0.1599], ["Si", 0.8333, 0.5, 0.1599], ["Si", 0.0, 0.8333, 0.1599], ["Si", 0.0, 0.3333, 0.1599], ["C", 1.0, 0.5, 0.1731], ["C", 0.1667, 0.8333, 0.1731], ["C", 0.0, 0.0, 0.1731], ["C", 0.1667, 0.3333, 0.1731], ["C", 0.3333, 0.6667, 0.1731], ["C", 0.3333, 0.1667, 0.1731], ["C", 0.5, 0.5, 0.1731], ["C", 0.6667, 0.8333, 0.1731], ["C", 0.5, 1.0, 0.1731], ["C", 0.6667, 0.3333, 0.1731], ["C", 0.8333, 0.6667, 0.1731], ["C", 0.8333, 0.1667, 0.1731], ["Si", 1.0, 0.5, 0.2132], ["Si", 0.1667, 0.8333, 0.2132], ["Si", 0.0, 0.0, 0.2132], ["Si", 0.1667, 0.3333, 0.2132], ["Si", 0.3333, 0.6667, 0.2132], ["Si", 0.3333, 0.1667, 0.2132], ["Si", 0.5, 0.5, 0.2132], ["Si", 0.6667, 0.8333, 0.2132], ["Si", 0.5, 1.0, 0.2132], ["Si", 0.6667, 0.3333, 0.2132], ["Si", 0.8333, 0.6667, 0.2132], ["Si", 0.8333, 0.1667, 0.2132], ["C", 0.1667, 0.6667, 0.2266], ["C", 0.3333, 0.0, 0.2266], ["C", 0.1667, 0.1667, 0.2266], ["C", 0.3333, 0.5, 0.2266], ["C", 0.5, 0.8333, 0.2266], ["C", 0.5, 0.3333, 0.2266], ["C", 0.6667, 0.6667, 0.2266], ["C", 0.8333, 0.0, 0.2266], ["C", 0.6667, 0.1667, 0.2266], ["C", 0.8333, 0.5, 0.2266], ["C", 0.0, 0.8333, 0.2266], ["C", 0.0, 0.3333, 0.2266], ["H", 0.1667, 0.6667, 0.2492], ["H", 0.3333, 0.0, 0.2492], ["H", 0.1667, 0.1667, 0.2492], ["H", 0.3333, 0.5, 0.2492], ["H", 0.5, 0.8333, 0.2492], ["H", 0.5, 0.3333, 0.2492], ["H", 0.6667, 0.6667, 0.2492], ["H", 0.8333, 0.0, 0.2492], ["H", 0.6667, 0.1667, 0.2492], ["H", 0.8333, 0.5, 0.2492], ["H", 0.0, 0.8333, 0.2492], ["H", 0.0, 0.3333, 0.2492], ["Ca", 0.219, 0.0719, 0.7022], ["O", 0.8437, 0.6777, 0.6136], ["O", 0.4022, 0.5271, 0.7373], ["O", 0.9957, 0.9903, 0.615], ["O", 0.0076, 0.0155, 0.8563], ["Ca", 0.8238, 0.6354, 0.8188], ["Ca", 0.6084, 0.1196, 0.8743], ["O", 0.9904, 0.5021, 0.9653], ["O", 0.0961, 0.557, 0.9057], ["O", 0.6763, 0.3466, 0.8536], ["O", 0.2087, 0.7529, 0.7842], ["O", 0.1304, 0.8892, 0.9022], ["Y", 0.5779, 0.7921, 0.8741], ["O", 0.4609, 0.9007, 0.8984], ["O", 0.4493, 0.9156, 0.7425], ["Y", 0.6756, 0.6365, 0.9366], ["Y", 0.3492, 0.9819, 0.7748], ["O", 0.7186, 0.0448, 0.6726], ["O", 0.4193, 0.2191, 0.9049], ["O", 0.6832, 0.3308, 0.6753], ["O", 0.7505, 0.8344, 0.9077], ["O", 0.9262, 0.6362, 0.6735], ["Y", 0.0299, 0.3706, 0.9362], ["Y", 0.8751, 0.4416, 0.7039], ["O", 0.331, 0.3313, 0.8565], ["Ca", 0.3614, 0.8526, 0.6464], ["O", 0.9615, 0.474, 0.6148], ["Y", 0.9962, 0.6739, 0.7584], ["O", 0.3069, 0.643, 0.9651], ["O", 0.2424, 0.478, 0.7911], ["O", 0.8049, 0.5863, 0.73], ["Ca", 0.3149, 0.0065, 0.9359], ["Y", 0.9106, 0.1284, 0.8359], ["Ca", 0.4768, 0.1882, 0.645], ["O", 0.8916, 0.49, 0.793], ["Ca", 0.5736, 0.0758, 0.7034], ["O", 0.5309, 0.7484, 0.783], ["Y", 0.3286, 0.6759, 0.754], ["O", 0.3539, 0.6605, 0.8523], ["O", 0.999, 0.9904, 0.6739], ["Ca", 0.6627, 0.2064, 0.9419], ["O", 0.5072, 0.0206, 0.6166], ["Ca", 0.8033, 0.2622, 0.6434], ["O", 0.6439, 0.6461, 0.85], ["O", 0.9984, 0.3528, 0.6782], ["Ca", 0.2288, 0.7646, 0.8771], ["O", 0.8498, 0.6788, 0.9657], ["O", 0.3661, 0.0174, 0.6783], ["Ca", 0.6649, 0.9914, 0.7688], ["Ca", 0.1356, 0.5181, 0.6425], ["Ca", 0.6484, 0.3231, 0.8019], ["O", 0.3108, 0.1613, 0.615], ["Ca", 0.9743, 0.3281, 0.7632], ["O", 0.0041, 0.66, 0.8518], ["Y", 0.7997, 0.948, 0.6434], ["O", 0.0095, 0.3618, 0.8496], ["O", 0.4981, 0.5078, 0.9664], ["O", 0.6656, 0.3688, 0.9659], ["O", 0.0665, 0.8782, 0.7315], ["Ca", 0.2307, 0.4332, 0.701], ["O", 0.1027, 0.2307, 0.7386], ["Ca", 0.6515, 0.6544, 0.7558], ["Y", 0.8676, 0.7776, 0.7019], ["Ca", 0.4743, 0.8035, 0.9413], ["O", 0.1666, 0.332, 0.9657], ["Y", 0.7282, 0.5235, 0.6456], ["O", 0.8464, 0.1358, 0.6143], ["Y", 0.0105, 0.6768, 0.9367], ["O", 0.1869, 0.8243, 0.6153], ["O", 0.8199, 0.2575, 0.9065], ["O", 0.1685, 0.8317, 0.9654], ["Y", 0.1586, 0.1887, 0.6402], ["O", 0.8042, 0.9024, 0.7341], ["O", 0.0856, 0.5416, 0.7366], ["O", 0.5155, 0.4897, 0.6164], ["O", 0.6985, 0.9991, 0.8543], ["O", 0.2874, 0.2802, 0.6768], ["Y", 0.3403, 0.3394, 0.9386], ["O", 0.8429, 0.1736, 0.9634], ["Y", 0.9977, 0.997, 0.7629], ["O", 0.2522, 0.1169, 0.7706], ["Y", 0.8724, 0.0159, 0.9365], ["O", 0.4964, 0.0006, 0.9635], ["Ca", 0.0264, 0.8242, 0.641], ["O", 0.7004, 0.7107, 0.6656], ["O", 0.3366, 0.1749, 0.9659], ["Y", 0.2003, 0.1291, 0.8805], ["Y", 0.3076, 0.3433, 0.7656], ["O", 0.3379, 0.6675, 0.615], ["O", 0.1693, 0.3564, 0.6151], ["O", 0.1302, 0.2455, 0.9099], ["O", 0.4743, 0.5385, 0.9076], ["Ca", 0.9036, 0.1292, 0.7048], ["Ca", 0.9094, 0.7922, 0.877], ["O", 0.6653, 0.3357, 0.6155], ["Y", 0.5445, 0.4294, 0.8748], ["O", 0.9015, 0.112, 0.7906], ["Ca", 0.221, 0.4463, 0.8752], ["O", 0.639, 0.8112, 0.6141], ["O", 0.33, 0.6339, 0.6722], ["O", 0.8072, 0.5803, 0.9058], ["O", 0.7893, 0.2263, 0.7312], ["O", 0.681, 0.8369, 0.9634], ["O", 0.5514, 0.0952, 0.7952], ["Ca", 0.1073, 0.5649, 0.8167], ["O", 0.5368, 0.4644, 0.7915], ["Y", 0.4864, 0.6337, 0.6435], ["Y", 0.455, 0.59, 0.8153], ["Y", 0.893, 0.4489, 0.8756], ["O", 0.0068, 0.9993, 0.9649], ["O", 0.8906, 0.7789, 0.7835]]}, "definitions": "The barrier for holes is the channel's valence edge less the insulator's, and that for electrons is the insulator's conduction edge less the channel's. By our own rule, the glass's valence edge passes over one filled level for every 20 anions, which in oxides usually puts it 0.2 to 0.7 eV under the highest, and with nitrogen can put it further. Its conduction edge passes over up to as many empty levels that are spread over fewer than ten atoms.", "run_times": ["r²SCAN and HSE06 on the channel's crystal (8 atoms): 8 s on 16 vCPUs (Intel Xeon).", "melt, quench and vibrations of the glass with PET-MAD, 6 runs (108 atoms): 1,524 to 2,472 s each on 4 vCPUs (AMD EPYC).", "r²SCAN relaxation of the glass in the DFT code, 6 runs (108 atoms): 68 to 1,044 s each on 16 vCPUs (AMD EPYC, Intel Xeon).", "levels of the glass in the DFT code, once with HSE06 and twice with dielectric-dependent PBE0, 6 runs (108 atoms): 237 to 652 s each on 16 vCPUs (AMD EPYC, Intel Xeon).", "melt and quench of the insulator on the channel with PET-MAD, 10 runs (279 atoms): 643 to 1,444 s each on 16 vCPUs (AMD EPYC, Intel Xeon).", "r²SCAN relaxation of the stack in the DFT code, 10 runs (375 atoms): 232 to 498 s each on 16 vCPUs (AMD EPYC, Intel Xeon)."]}